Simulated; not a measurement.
{"formula": "WNi3Rh4", "space_group": "Pmma", "property": "electric field gradients and quadrupole couplings", "method": {"name": "r²SCAN", "program": "our DFT code", "known_error": "In our tests on 74 crystals, none a known magnet or with a U, 83 quadrupole couplings lay typically 10% from the measured ones, but small ones can be far off, and in four salts with nearly degenerate d orbitals Fe's Mössbauer splittings were mostly 1.6 to 3 times too large."}, "notes": ["The gradients are for atoms at rest. Vzz is the tensor's principal value of largest size. A coupling is the size of eQVzz/h, for the isotope's tabulated quadrupole moment Q (Stone, IAEA, INDC(NDS)-0833, 2021). A site's number counts its element's sites in the structure's order.", "Spin–orbit coupling is left out, which can move the gradients at and beside W. In our tests it moved some heavy elements' by next to nothing, and Bi's in Bi₂Se₃ by over half.", "We haven't compared a gradient at W with measurement, so the known error doesn't cover it.", "The gradients are those of the magnetic state, whose order, uneven filling of the orbitals or slight distortion can give a site a gradient or an asymmetry that the structure's symmetry forbids. Where it makes a site's atoms differ, the largest is given. An NQR line leaves out the hyperfine field of that order, which would split it.", "The remaining notes are on the crystal's structure and ground state.", "r²SCAN can give a metal moments that are too large, or that the real one lacks, and can choose the wrong order."], "caution": "Some of these results are doubtful; see the notes after them.", "structure": {"cell": {"a": 8.52, "b": 5.391, "c": 4.482}, "sites": [["W", "2a", 0, 0, 0], ["Ni", "2b", 0, 0.5, 0], ["Ni", "2e", 0.25, 0, 0.3597], ["Ni", "2f", 0.25, 0.5, 0.3495], ["Rh", "4h", 0, 0.252, 0.5], ["Rh", "4k", 0.25, 0.2586, 0.8624]], "relaxed_in": "r²SCAN", "starting_structure": "a calculated one from the Alexandria database"}, "values": {"sites": {"W": {"Vzz_1e21_V_per_m2": 3.19, "asymmetry": 0.69}, "Ni1": {"Vzz_1e21_V_per_m2": 2.5, "asymmetry": 0.81, "Vzz_axis": "along b (towards a neighbouring W)", "isotope": "61Ni", "quadrupole_coupling_size_MHz": 9.81, "highest_NQR_line_MHz": 5.42}, "Ni2": {"Vzz_1e21_V_per_m2": -1.43, "asymmetry": 0.01, "Vzz_axis": "along b (towards a neighbouring Ni)", "isotope": "61Ni", "quadrupole_coupling_size_MHz": 5.59, "highest_NQR_line_MHz": 2.8}, "Ni3": {"Vzz_1e21_V_per_m2": 0.93, "asymmetry": 0.95, "Vzz_axis": "along c", "isotope": "61Ni", "quadrupole_coupling_size_MHz": 3.64, "highest_NQR_line_MHz": 2.08}, "Rh1": {"Vzz_1e21_V_per_m2": 1.97, "asymmetry": 0.89}, "Rh2": {"Vzz_1e21_V_per_m2": 0.6, "asymmetry": 0.0}}}, "ground_state": {"method": "r²SCAN", "program": "our DFT code", "energy_above_hull_meV_per_atom": 81, "magnetic_order": "ferromagnetic"}, "notes_on_the_results": {"notes": ["At Ni3, a coarser mesh of k-points changes the gradient by 9%.", "By Löwdin's projections, Ni1's d orbitals hold 8.77 electrons, and dxy + dx²−y² − (dxz + dyz)/2 − dz² is +0.08, with z along the axis of Vzz; Ni2's d orbitals hold 8.74 electrons, and dxy + dx²−y² − (dxz + dyz)/2 − dz² is −0.06, with z along the axis of Vzz; Ni3's d orbitals hold 8.75 electrons, and dxy + dx²−y² − (dxz + dyz)/2 − dz² is +0.05, with z along the axis of Vzz. These counts move charge from anions to cations, so they compare only between sites with like neighbours, and to about 0.03 electron. A positive imbalance makes Vzz more positive, but uneven p orbitals, which aren't counted, often outweigh it.", "The gradient at Ni1, Ni2 and Ni3 is less sure than the known error says. In our repeats of gradients over 0.3 × 10²¹ V/m² that passed our other checks, our DFT code's and VASP's sizes differed by over a quarter at 17 of 48 sites of Ni and 12 of 44 of Ir, against 4% of all others.", "At W, Rh1 and Rh2, a coarser mesh of k-points may change the gradient by up to a quarter, or by 0.04 × 10²¹ V/m² where it is small.", "Where the asymmetry is near 1, Vzz's sign and axis say little."]}, "run_times": {"this_property": ["Our DFT code, r²SCAN single point with electric field gradients, 2 runs (16 atoms, spin-polarised): 71 s (450 k-points) and 3.1 min (840 k-points) on 16 vCPUs (Intel Xeon).", "Our DFT code, r²SCAN single point (16 atoms, 450 k-points, spin-polarised): 2.1 min on 16 vCPUs (Intel Xeon).", "Together these used 1.7 vCPU-hours."]}}